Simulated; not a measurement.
{"formula": "SrVO(PO4)", "space_group": "C2/c", "property": "electric field gradients and quadrupole couplings", "method": {"name": "r²SCAN+U (U = 1 eV on V)", "program": "dft", "known_error": "In our tests on 74 crystals, none a known magnet or with a U, 83 quadrupole couplings lay typically 10% from the measured ones, but small ones can be far off, and in four salts with nearly degenerate d orbitals Fe's Mössbauer splittings were mostly 1.6 to 3 times too large."}, "notes": ["The gradients are for atoms at rest. Vzz is the tensor's principal value of largest size. A coupling is the size of eQVzz/h, for the isotope's tabulated quadrupole moment Q (Stone, IAEA, INDC(NDS)-0833, 2021). A site's number counts its element's sites in the structure's order.", "The gradients are those of the magnetic state, whose order, uneven filling of the orbitals or slight distortion can give a site a gradient or an asymmetry that the structure's symmetry forbids. Where it makes a site's atoms differ, the largest is given. An NQR line leaves out the hyperfine field of that order, which would split it.", "The remaining notes are on the crystal's structure and ground state.", "In our tests on oxides, the gap in r²SCAN with a U missed measured ones by 0.5 eV on average, and was about as often too wide as too narrow.", "r²SCAN+U can choose the wrong magnetic order, or give one to a crystal that really has none."], "caution": "Some of these results are doubtful; see the notes after them.", "values": {"sites": {"Sr": {"Vzz_1e21_V_per_m2": 9.39, "asymmetry": 0.73, "isotope": "87Sr", "quadrupole_coupling_size_MHz": 69.3, "highest_NQR_line_MHz": 11.0}, "V": {"Vzz_1e21_V_per_m2": -13.1, "asymmetry": 0.74, "Vzz_axis": "towards a neighbouring O", "isotope": "51V", "quadrupole_coupling_size_MHz": 16.4, "highest_NQR_line_MHz": 3.32}, "P": {"Vzz_1e21_V_per_m2": -0.41, "asymmetry": 0.81}, "O1": {"Vzz_1e21_V_per_m2": 1.02, "asymmetry": 0.77, "isotope": "17O", "quadrupole_coupling_size_MHz": 0.632, "highest_NQR_line_MHz": 0.174}, "O2": {"Vzz_1e21_V_per_m2": 9.27, "asymmetry": 0.19, "isotope": "17O", "quadrupole_coupling_size_MHz": 5.74, "highest_NQR_line_MHz": 1.71}, "O3": {"Vzz_1e21_V_per_m2": 9.51, "asymmetry": 0.18, "isotope": "17O", "quadrupole_coupling_size_MHz": 5.89, "highest_NQR_line_MHz": 1.76}}}, "structure": {"cell": {"a": 6.713, "b": 8.987, "c": 7.021, "beta": 112.97}, "sites": [["Sr", "4e", 0, 0.3315, 0.25], ["V", "4a", 0, 0, 0], ["P", "4e", 0, 0.6834, 0.25], ["O", "4e", 0, 0.0635, 0.25], ["O", "8f", 0.0988, 0.2186, 0.6275], ["O", "8f", 0.1723, 0.4187, 0.9063]], "relaxed_in": "r²SCAN+U (U = 1 eV on V)", "starting_structure": "a calculated one from the Alexandria database"}, "ground_state": {"method": "r²SCAN+U", "program": "dft", "energy_above_hull_meV_per_atom": 31, "magnetic_order": "ferromagnetic", "kind_of_order_is_decided_in_this_method": false}, "notes_on_the_results": {"notes": ["By Löwdin's projections, V's d orbitals hold 3.29 electrons, and dxy + dx²−y² − (dxz + dyz)/2 − dz² is +0.06, with z along the axis of Vzz. These counts move charge from anions to cations, so they compare only between sites with like neighbours, and to about 0.03 electron. A positive imbalance makes Vzz more positive, but uneven p orbitals, which aren't counted, often outweigh it.", "Where the asymmetry is near 1, Vzz's sign and axis say little.", "The remaining notes are on the crystal's structure and ground state.", "The magnetic order is undecided, since the lowest states are too close to rank with confidence.", "The electrons with a U may settle in several states, and this is the lowest that a search found in this cell."]}, "run_times": {"this_property": ["r²SCAN+U single point with electric field gradients (16 atoms, 240 k-points, spin-polarised): 21 s on 16 vCPUs (AMD EPYC).", "r²SCAN+U single point (16 atoms, 240 k-points, spin-polarised): 36 s on 16 vCPUs (AMD EPYC).", "Together these used 15 vCPU-minutes."]}}